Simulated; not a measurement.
{"formula": "Ti5Rh6Au", "space_group": "Immm", "property": "relaxed structure and formation energy", "method": {"name": "r²SCAN", "program": "dft", "known_error": "On alloys and other crystals with few anions or none in our tests, it missed measured formation enthalpies by 0.05 eV per atom and volumes by 1.5% on average. Its competing phases and elements may have used any of our builds. Put on one zero, their energies agreed within 0.13 meV per atom in nine of ten, but about one magnetic run in fifty ended in another state."}, "notes": ["A learned potential took the relaxation's first steps, and DFT finished it. No distortion of lower symmetry was looked for, except any that an order of spins or orbitals brings, so the crystal may be unstable against one.", "The values with spin–orbit coupling rest on a further run, with no atom moved. All the others leave it out.", "The hull is built from a list of measured and predicted phases of these elements, in the same method. Most of those were relaxed by a learned potential and then loosely by DFT, which in a few left the potential's cell as it was.", "In our tests the cohesive energies of 22 transition metals missed by 0.4 eV per atom on average, and a compound carries its elements' errors in proportion.", "The states at the Fermi level are averaged over about 0.1 eV.", "A label such as Ti1 counts that element's sites, in the structure's order.", "The formation energy is relative to ω-Ti (lower in r²SCAN than its usual form), fcc Rh and fcc Au.", "Our list of phases has no other structure of this formula, so none was compared."], "structure": {"cell": {"a": 4.241, "b": 6.745, "c": 12.438}, "sites": [["Ti", "2a", 0, 0, 0], ["Ti", "4i", 0, 0, 0.353], ["Ti", "4j", 0.5, 0, 0.1795], ["Rh", "4h", 0, 0.2839, 0.5], ["Rh", "8l", 0, 0.2239, 0.1725], ["Au", "2d", 0.5, 0, 0.5]], "relaxed_in": "r²SCAN", "before_relaxation": {"source": "a guess, made by putting other elements into another crystal's structure, and relaxing or resizing it with learned potentials", "space_group": "Immm", "cell": {"a": 4.252, "b": 6.747, "c": 12.443}, "sites": [["Ti", "2a", 0, 0, 0], ["Ti", "4i", 0, 0, 0.3515], ["Ti", "4j", 0.5, 0, 0.1795], ["Rh", "4h", 0, 0.2858, 0.5], ["Rh", "8l", 0, 0.2239, 0.1727], ["Au", "2d", 0.5, 0, 0.5]]}}, "values": {"formation_energy_eV_per_atom": -0.778, "energy_above_hull_meV_per_atom": 19, "cohesive_energy_eV_per_atom": 5.74, "band_gap_eV": 0.0, "states_at_fermi_level_per_eV_per_atom": 0.68, "unenhanced_sommerfeld_coefficient_mJ_per_K2_per_mol_of_atoms": 1.6, "density_g_per_cm3": 9.84, "volume_Å3_per_atom": 14.83, "magnetic_order": "none", "formation_energy_with_spin_orbit_eV_per_atom": -0.781, "band_gap_with_spin_orbit_eV": 0.0, "states_at_fermi_level_with_spin_orbit_per_eV_per_atom": 0.68, "dimensions_of_bonding": 3, "is_polar": false, "nearest_neighbours_Å": {"Ti–Rh": 2.57, "Ti–Au": 2.8}, "neighbours": {"Ti1": "8 Rh (4 at 2.57 and 4 at 2.62 Å) and 4 Ti at 3.08 Å", "Ti2": "8 Rh (2 at 2.65, 2 at 2.71 and 4 at 2.84 Å), 2 Au at 2.80 Å and 4 Ti (2 at 3.03 and 2 at 3.40 Å)", "Ti3": "8 Rh (4 at 2.60, 2 at 2.62 and 2 at 2.67 Å) and 6 Ti (2 at 3.03, 2 at 3.08 and 2 at 3.40 Å)", "Rh1": "6 Ti (2 at 2.57, 2 at 2.65 and 2 at 2.67 Å), 2 Au at 2.86 Å and 5 Rh (1 at 2.92 and 4 at 3.02 Å)", "Rh2": "7 Ti at 2.60 to 2.84 Å, 1 Au at 2.84 Å and 5 Rh (2 at 2.89 and 3 at 3.02 Å)", "Au": "4 Ti at 2.80 Å and 8 Rh (4 at 2.84 and 4 at 2.86 Å) [cuboctahedron]"}, "lowest_mixture_of_other_formulas": [{"formula": "Ti3Rh4", "space_group": "P-1", "share_of_atoms": 0.875, "formation_energy_eV_per_atom": -0.841, "structure_is_from": "our own calculations"}, {"formula": "TiAu2", "space_group": "Cmcm", "share_of_atoms": 0.125, "formation_energy_eV_per_atom": -0.489, "structure_is_from": "our own calculations"}], "energy_above_that_mixture_meV_per_atom": 19}, "notes_on_the_results": {"notes": ["The relaxed crystal is itself among the listed phases, one built by analogy with a form of Ti₅Rh₆Cu.", "No lower state came from starting with parallel or opposed spins."]}, "run_times": {"relaxation_and_ground_state": ["The learned potential PET-MAD, first guess at the structure, which DFT may not use (12 atoms): 9 s on 4 vCPUs (AMD EPYC).", "r²SCAN single point, 10 runs (12 atoms): from 14 s (192 k-points, light settings) to 39 s (192 k-points, spin-polarised, light settings) on 4 vCPUs (AMD EPYC), summing to 3.8 min.", "r²SCAN single point (24 atoms, 96 k-points, spin-polarised, light settings): 23 s on 16 vCPUs (AMD EPYC).", "r²SCAN relaxation, 2 runs (12 atoms): 13 s (243 k-points, 5 steps) and 16 s (480 k-points, 4 steps) on 16 vCPUs (AMD EPYC).", "r²SCAN single point with band energies (12 atoms, 240 k-points, bands at 192 k-points): 16 s on 16 vCPUs (AMD EPYC).", "r²SCAN single point with density of states (12 atoms, 135 k-points, 1,080-point k-mesh for the density of states): 13 s on 16 vCPUs (AMD EPYC).", "r²SCAN+SOC single point with density of states (12 atoms, 135 k-points, 1,080-point k-mesh for the density of states): 37 s on 16 vCPUs (AMD EPYC).", "Together these used 47 vCPU-minutes."]}}